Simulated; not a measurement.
{"formula": "NH4FeBr3", "space_group": "P1", "property": "orbital make-up of the electronic states", "method": {"name": "r²SCAN+U+rVV10 (U = 2.5 eV on Fe), with Löwdin's projections of the states", "program": "our DFT code", "known_error": "In our tests on eleven compounds of Cr to Ni, VASP's U, which acts on other orbitals than our DFT code's, gave the d states 1 to 9 points more of the valence edge, in one made the lowest empty state another band's, and moved the d states' centre up by up to 0.4 eV and the anion's p down by up to 0.6 in the five where those were compared, while another choice of orbitals often changes a share by 10 to 60% of itself."}, "notes": ["Our DFT code projects the states on free atoms' orbitals, made orthogonal by Löwdin's method, and our own script averages over energy, so counts and shares are approximate.", "A shell's centre is the mean energy of the middle 80% of its filled states, over all its element's atoms, and its marks are the means around their 10% and 90% points. Its count includes its share of the bonds, so a formally empty shell has one too.", "What a shell has below the lowest energy that is counted, as in the 2s bands of N, O and F, is left out, so its count can be short.", "Energies are from the valence-band top, and states are counted down to −12 eV. A shell may have gaps between its marks, so its centre is a mean and needn't be a level. Weight in a distant band can pull a mark far out, and the centre too.", "The U lowers the filled states of the shell that it acts on and raises the empty ones, so these figures depend on its size.", "The shares of the highest filled and the lowest empty state are means over any states that are degenerate with them. Those within 0.3 eV can differ, since a flatter band nearby can outweigh that state.", "The rest of the states lies in shells that aren't named, such as most elements' outer s, or in no orbital, as between the atoms. Most metals' empty p shells aren't projected on, so their neighbours' counts and shares take in part of that weight.", "These states are calculated without spin–orbit coupling, which would split Br 4p.", "The remaining notes are on the crystal's structure and ground state.", "In our tests on five chlorides and bromides, the gap in r²SCAN with a U was up to 1.5 eV too narrow.", "r²SCAN+U+rVV10 can choose the wrong magnetic order, or give one to a crystal that really has none.", "With a U, an order of the d orbitals can distort a crystal far more than it really does."], "caution": "The crystal's structure or ground state is in some doubt; see the notes after the results.", "structure": {"cell": {"a": 6.373, "b": 7.269, "c": 7.359, "alpha": 60.9, "beta": 85.46, "gamma": 83.7}, "sites": [["N", "1a", 0, 0, 0], ["N", "1a", 0.4675, 0.6527, 0.7014], ["H", "1a", 0.0056, 0.1304, 0.8542], ["H", "1a", 0.1313, 0.9839, 0.0795], ["H", "1a", 0.3206, 0.6157, 0.7711], ["H", "1a", 0.4704, 0.6623, 0.5568], ["H", "1a", 0.4975, 0.796, 0.6871], ["H", "1a", 0.5767, 0.5361, 0.7935], ["H", "1a", 0.868, 0.0213, 0.0796], ["H", "1a", 0.9936, 0.8648, 0.9881], ["Fe", "1a", 0.2465, 0.326, 0.3556], ["Fe", "1a", 0.7477, 0.3227, 0.3572], ["Br", "1a", 0.0045, 0.5195, 0.0212], ["Br", "1a", 0.0393, 0.0006, 0.4798], ["Br", "1a", 0.4572, 0.6535, 0.226], ["Br", "1a", 0.4917, 0.1315, 0.684], ["Br", "1a", 0.5459, 0.185, 0.1629], ["Br", "1a", 0.9493, 0.4705, 0.5417]], "relaxed_in": "r²SCAN+U+rVV10 (U = 2.5 eV on Fe)", "starting_structure": "a calculated one from the Materials Project"}, "values": {"filled_shells": {"N 2p": {"electrons_per_atom": 4.2, "centre_eV": -8.51, "lower_mark_eV": -8.6, "upper_mark_eV": -8.2}, "H 1s": {"electrons_per_atom": 0.5, "centre_eV": -8.51, "lower_mark_eV": -8.6, "upper_mark_eV": -7.4}, "Fe 3d": {"electrons_per_atom": 6.2, "centre_eV": -3.44, "lower_mark_eV": -4.9, "upper_mark_eV": -0.2}, "Br 4p": {"electrons_per_atom": 5.6, "centre_eV": -1.8, "lower_mark_eV": -3.6, "upper_mark_eV": -0.5}}, "shares_within_0.3_eV_of_the_valence_band_top_percent": {"Fe 3d": 53, "Br 4p": 46, "the rest": 1}, "shares_within_0.3_eV_of_the_conduction_band_bottom_percent": {"Fe 3d": 91, "Br 4p": 6, "the rest": 3}, "shares_of_the_highest_filled_state_percent": {"Fe 3d": 74, "Br 4p": 25, "the rest": 1}, "shares_of_the_lowest_empty_state_percent": {"Fe 3d": 87, "Br 4p": 7, "H 1s": 1, "the rest": 4}}, "ground_state": {"method": "r²SCAN+U+rVV10", "program": "our DFT code", "energy_above_hull_meV_per_atom": 5, "magnetic_order": "antiferromagnetic"}, "notes_on_the_results": {"notes": ["The remaining notes are on the crystal's structure and ground state.", "The crystal's relaxation began in space group P6_3 with 18 atoms in the primitive cell, and didn't keep that symmetry.", "The electrons with a U may settle in several states, and this is the lowest that a search found in this cell."]}, "run_times": {"this_property": ["Our DFT code, r²SCAN+U+rVV10 single point with density of states (36 atoms, 48 k-points, 360-point k-mesh for the density of states, spin-polarised): 3.8 min on 16 vCPUs (AMD EPYC)."]}}